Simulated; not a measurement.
{"formula": "Li2TaNbS4", "space_group": "P-6m2", "property": "band gap", "method": {"name": "HSE06, without phonons or spin–orbit coupling, but for the values that name the coupling", "program": "dft", "known_error": "In our tests on 150 semiconductors to which it gave 1 to 4 eV, HSE06 missed the measured gap by 0.3 eV on average, and was up to about 1 eV too narrow in ionic ones."}, "notes": ["HSE06's band edges were sought on its k-mesh, at points where the ground state's bands lie at or near their edges, and where its own levels pointed to a narrower gap. So a place that symmetry doesn't fix is usually taken from those bands, and is only rough.", "The change that spin–orbit coupling makes to the gap is from HSE06 made self-consistent with it.", "Coordinates of k are in the reciprocal axes of the conventional cell."], "values": {"band_gap_eV": 1.09, "gap_type": "indirect", "valence_top_at": "Γ", "conduction_bottom_at": "near k = (0.17, 0.17, 0)", "least_direct_gap_eV": 1.74, "least_direct_gap_at": "H", "band_gap_with_spin_orbit_eV": 1.07, "least_direct_gap_with_spin_orbit_eV": 1.56}, "structure": {"cell": {"a": 3.359, "c": 12.9}, "sites": [["Li", "2g", 0, 0, 0.2498], ["Ta", "1a", 0, 0, 0], ["Nb", "1b", 0, 0, 0.5], ["S", "2h", "1/3", "2/3", 0.1216], ["S", "2i", "2/3", "1/3", 0.3778]], "relaxed_in": "r²SCAN", "starting_structure": "a calculated one from the Open Quantum Materials Database"}, "ground_state": {"method": "r²SCAN", "program": "dft", "energy_above_hull_meV_per_atom": 0, "band_gap_eV": 0.79, "band_gap_with_spin_orbit_eV": 0.78, "magnetic_order": "none"}, "run_times": {"this_property": ["HSE06 single point with band energies, 2 runs (8 atoms): 10 s (50 k-points, bands at 2 k-points) and 26 s (192 k-points, bands at 5 k-points) on 16 vCPUs (AMD EPYC).", "HSE06 single point (8 atoms, 192 k-points): 15 s on 16 vCPUs (AMD EPYC).", "HSE06+SOC single point with band energies (8 atoms, 50 k-points, bands at 2 k-points): 38 s on 16 vCPUs (AMD EPYC).", "Together these used 24 vCPU-minutes."]}}